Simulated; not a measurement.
{"formula": "Ba4AgTlI2", "space_group": "P2/m", "property": "band gap", "method": {"name": "HSE06, without phonons or spin–orbit coupling", "program": "dft", "known_error": "In our tests HSE06 closed several narrow gaps, of up to 0.3 eV, and an optical one of 0.75 eV. A zero can also be false where the real crystal has a lower symmetry."}, "notes": ["The calculation keeps the crystal's symmetry, so it could miss a gap that needs orbitals or charges to order, or atoms to pair."], "caution": "Some of these results are doubtful; see the notes after them.", "values": {"band_gap_eV": 0.0}, "structure": {"cell": {"a": 8.313, "b": 4.736, "c": 9.273, "beta": 107.01}, "sites": [["Ba", "2m", 0.252, 0, 0.7695], ["Ba", "2n", 0.2405, 0.5, 0.2235], ["Ag", "1a", 0, 0, 0], ["Tl", "1e", 0.5, 0.5, 0], ["I", "1f", 0, 0.5, 0.5], ["I", "1g", 0.5, 0, 0.5]], "relaxed_in": "r²SCAN+rVV10", "starting_structure": "a calculated one from the Alexandria database"}, "ground_state": {"method": "r²SCAN+rVV10", "program": "dft", "energy_above_hull_meV_per_atom": 61, "band_gap_eV": 0.0, "band_gap_with_spin_orbit_eV": 0.0, "magnetic_order": "ferromagnetic", "kind_of_order_is_decided_in_this_method": false}, "notes_on_the_results": {"notes": ["HSE06 loses the moments that r²SCAN+rVV10 has, so its result is for a state without any.", "The remaining notes are on the crystal's structure and ground state.", "The magnetic order is undecided, since no order with opposed spins was tried. DFT often gives a metal weak moments that the real one lacks, so this one's may not be real."]}, "run_times": {"this_property": ["HSE06 single point with band energies (8 atoms, 50 k-points, bands at 15 k-points, spin-polarised): 3.3 min on 16 vCPUs (Intel Xeon).", "PBEsol+U single point (8 atoms, 9 k-points, spin-polarised): 6 s on 4 vCPUs (Intel Xeon).", "HSE06 single point (8 atoms, 50 k-points, spin-polarised): 43 s on 16 vCPUs (Intel Xeon).", "Together these used 65 vCPU-minutes."]}}